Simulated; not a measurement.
{"formula": "Co2(SO4)3", "space_group": "P-1", "property": "relaxed structure and formation energy", "method": {"name": "r²SCAN+U (U = 2.3 eV on Co)", "program": "dft", "known_error": "On oxides and halides with a U in our tests, it missed measured formation enthalpies by 0.03 eV per atom and volumes by 1% on average. Its competing phases and elements may have used any of our builds. Put on one zero, their energies agreed within 0.13 meV per atom in nine of ten, but about one magnetic run in fifty ended in another state."}, "notes": ["DFT took every step of the relaxation. No distortion of lower symmetry was looked for, except any that an order of spins or orbitals brings, so the crystal may be unstable against one.", "The hull is built from a list of measured and predicted phases of these elements, in the same method. Most of those were relaxed by a learned potential and then loosely by DFT, which in a few left the potential's cell as it was.", "The energies of the metals with a U, and of O₂, F₂ and Cl₂, each have a shift that is fitted to measured formation enthalpies.", "A label such as Co1 counts that element's sites, in the structure's order.", "The formation energy is relative to Co's fitted energy, orthorhombic S₈ and O₂'s fitted energy.", "In our tests on oxides, the gap in r²SCAN with a U missed measured ones by 0.5 eV on average, and was about as often too wide as too narrow.", "r²SCAN+U can choose the wrong magnetic order, or give one to a crystal that really has none.", "With a U, an order of the d orbitals can distort a crystal far more than it really does."], "caution": "Some of these results are doubtful; see the notes after them.", "structure": {"cell": {"a": 8.097, "b": 8.165, "c": 8.714, "alpha": 62.54, "beta": 63.46, "gamma": 60.75}, "sites": [["Co", "2i", 0.1419, 0.1437, 0.0688], ["Co", "2i", 0.3524, 0.3517, 0.4528], ["S", "2i", 0.0373, 0.7463, 0.2518], ["S", "2i", 0.2463, 0.5506, 0.7441], ["S", "2i", 0.4641, 0.0337, 0.2488], ["O", "2i", 0.016, 0.7984, 0.0722], ["O", "2i", 0.1178, 0.7488, 0.7604], ["O", "2i", 0.1232, 0.8749, 0.2384], ["O", "2i", 0.1605, 0.2191, 0.6142], ["O", "2i", 0.1644, 0.5374, 0.3003], ["O", "2i", 0.1993, 0.3975, 0.9117], ["O", "2i", 0.221, 0.5392, 0.5916], ["O", "2i", 0.2657, 0.1268, 0.2198], ["O", "2i", 0.3839, 0.9801, 0.924], ["O", "2i", 0.4551, 0.5242, 0.7066], ["O", "2i", 0.4767, 0.8361, 0.3821], ["O", "2i", 0.4838, 0.1587, 0.3126]], "relaxed_in": "r²SCAN+U (U = 2.3 eV on Co)", "before_relaxation": {"source": "a guess, made by putting other elements into another crystal's structure, and relaxing or resizing it with learned potentials", "space_group": "R-3", "cell": {"a": 8.128, "c": 22.01}, "sites": [["Co", "6c", 0, 0, 0.1457], ["Co", "6c", 0, 0, 0.3456], ["S", "18f", 0.0012, 0.2878, 0.2507], ["O", "18f", 0.0132, 0.8214, 0.0894], ["O", "18f", 0.0331, 0.2164, 0.1929], ["O", "18f", 0.071, 0.8518, 0.3981], ["O", "18f", 0.0802, 0.863, 0.7021]]}}, "values": {"formation_energy_eV_per_atom": -1.385, "energy_above_hull_meV_per_atom": 29, "band_gap_eV": 1.28, "gap_is_direct": false, "least_direct_gap_eV": 1.31, "density_g_per_cm3": 3.16, "volume_Å3_per_atom": 12.57, "magnetic_order": "antiferromagnetic", "kind_of_order_is_decided_in_this_method": false, "net_moment_μB_per_formula_unit": 0.0, "dimensions_of_bonding": 3, "is_polar": false, "nearest_neighbours_Å": {"S–O": 1.46, "Co–O": 1.91}, "neighbours": {"Co1 and Co2": "6 O at 1.91 to 2.04 Å [CoO₆ octahedron, angles 83 to 99°]", "S1, S2 and S3": "4 O at 1.46 to 1.49 Å", "O1, O2, O3, O4, O5, O6, O7, O8, O9, O10, O11 and O12": "1 S at 1.46 to 1.49 Å and 1 Co at 1.91 to 2.04 Å (S–O–Co 133 to 156°)"}, "lowest_mixture_of_other_formulas": [{"formula": "CoS2O7", "space_group": "P-1", "share_of_atoms": 0.588, "formation_energy_eV_per_atom": -1.473, "structure_is_from": "our own calculations"}, {"formula": "CoSO4", "space_group": "Cmcm", "share_of_atoms": 0.353, "formation_energy_eV_per_atom": -1.553, "structure_is_from": "the Materials Project"}, {"formula": "O2", "share_of_atoms": 0.059}], "energy_above_that_mixture_meV_per_atom": 29}, "notes_on_the_results": {"notes": ["The crystal's relaxation began in space group R-3 with 34 atoms in the primitive cell, and didn't keep that symmetry.", "Through its 6 O, each Co shares corners with 6 S. Through its 4 O, each S shares corners with 4 Co.", "Another structure of this formula, one from the Materials Project in space group Pbcn, lies 8 meV per atom above the crystal.", "Occupations of the d shells' natural orbitals, out of 1 for each spin, with U = 2.3 eV on Co: Co1, majority 1.00 × 3, 0.99 × 2 and minority 1.00, 0.31, 0.19, 0.17, 0.16; Co2, majority 1.00 × 3, 0.99 × 2 and minority 1.00, 0.34, 0.21, 0.15, 0.13.", "The electrons with a U may settle in several states, and this is the lowest that a search found in this cell. The orbitals with a U have less symmetry than the starting structure, and the atoms were free to follow.", "The band gap is indirect, from the zone-boundary point k = (0.5, 0.5, 0) to the zone-boundary point k = (0, 0, 0.5). The least direct gap lies at the zone-boundary point k = (0.5, 0.5, 0). Here k is in the reciprocal axes of the conventional cell."]}, "run_times": {"relaxation_and_ground_state": ["The learned potential PET-OMat, first guess at the structure, which DFT may not use (34 atoms): 12 s on 4 vCPUs (AMD EPYC).", "r²SCAN+U single point, 5 runs (34 atoms, 25 k-points, spin-polarised): 16 s to 8.1 min each on 16 vCPUs, summing to 21 min.", "r²SCAN+U search for the lowest filling of the orbitals, 6 runs (34 atoms, spin-polarised, light settings): from 93 s (8 k-points) to 9.6 min (9 k-points) on 4 vCPUs, summing to 36 min.", "r²SCAN+U single point, 95 runs: from 6 s (34 atoms, 3×3×3 k-mesh, light settings) to 69 s (34 atoms, 3×3×3 k-mesh, spin-polarised, light settings) on 16 vCPUs, summing to 35 min.", "r²SCAN+U relaxation, 16 runs (34 atoms): from 22 s (3×3×3 k-mesh, 8 steps) to 2.6 min (4×4×4 k-mesh, spin-polarised, 12 steps) on 16 vCPUs, summing to 20 min.", "r²SCAN+U single point with band energies, 2 runs (34 atoms, 120 k-points, spin-polarised): 1.9 min (bands at 69 k-points) and 2.6 min (bands at 121 k-points) on 16 vCPUs (AMD EPYC).", "Together these used 24 vCPU-hours."]}}